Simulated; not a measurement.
{"material": "amorphous La₀.₆Al₀.₄O₁.₅ on monolayer MoS₂", "family": "amorphous insulators on monolayer channels", "design": {"channel": "MoS2", "host": "La", "guest": "Al", "share": 0.4, "nitrogen": 0}, "what": "one cell of amorphous La₀.₆Al₀.₄O₁.₅", "formula": "Al16La24O60", "method": "Quenched from the melt with the learned potential PET-MAD, which also gave the vibrations, and relaxed with its cell in r²SCAN (our DFT code). The gap with vibrations is from one snapshot, so its difference from the gap at rest is noisy. A gap is at Γ. It passes over one filled level for every 20 anions, and up to as many empty ones that are spread over fewer than ten atoms. The optical permittivity is from r²SCAN in VASP.", "check_against_measurements": {"summary": "This method failed its check, against 20 barriers for holes by photoemission on MoS₂ and WS₂ of one or more layers. A change of insulator was 1.31 eV off (root mean square), where 0.5 was allowed and predicting no change gives 1.28. The values were 1.0 eV off, and the worst, one each of TiO₂ and ZnO, 2.5 eV. Three changes of channel on silica were 0.95 eV off, against 0.57. Six conduction edges by internal photoemission were from 0.4 eV too low to 1.4 eV too high. These figures are from before hydrogen was tethered to the anions in the melt. The channel's gap, which the barrier for electrons subtracts, is unchecked, as are the density, the permittivity and the bonds.", "properties": {}}, "caveats": ["By our own rule, a cell is partly crystallised if its cations' strongest Bragg peak is over half a perfect crystal's. Glassy ones have 0.15 to 0.4 of it, and some lie between.", "The hybrid's gaps of these glasses can miss those of real films by about 2 eV either way. Silica's is 9.9 eV against a measured 8.9 (Afanas'ev and Stesmans, 2000)."], "quench_ps": 13.8, "partly_crystallised": false, "density_g_cm3": 5.002, "optical_permittivity_zz": 3.471, "gap_ev": {"r2scan": 3.957, "hse06": 4.967, "dielectric_dependent_pbe0": 6.034, "dielectric_dependent_pbe0_with_vibrations": 5.939}, "cations": {"Al": {"anions_around": 4.125, "median_bond_angstrom": 1.767}, "La": {"anions_around": 6.833, "median_bond_angstrom": 2.504}}, "largest_force_left_ev_angstrom": 0.023, "structure_from_learned_potential": {"lattice_angstrom": [[11.561, 0.0, 0.0], [0.0, 11.561, 0.0], [0.0, 0.0, 11.561]], "sites_fractional": [["La", 0.1235, 0.2363, 0.2213], ["La", 0.286, 0.3404, 0.799], ["O", 0.2499, 0.4538, 0.5763], ["Al", 0.6364, 0.1218, 0.7019], ["Al", 0.7748, 0.4994, 0.928], ["O", 0.0637, 0.0787, 0.3553], ["La", 0.5905, 0.8428, 0.7355], ["Al", 0.2039, 0.9916, 0.1192], ["O", 0.1756, 0.4678, 0.9375], ["O", 0.5562, 0.3881, 0.3096], ["La", 0.3326, 0.7495, 0.1835], ["O", 0.0064, 0.4138, 0.6055], ["La", 0.3853, 0.6314, 0.6096], ["Al", 0.8912, 0.3656, 0.1296], ["O", 0.4626, 0.9219, 0.2454], ["O", 0.2893, 0.9948, 0.4104], ["O", 0.1643, 0.8922, 0.2287], ["La", 0.4479, 0.2881, 0.146], ["O", 0.094, 0.2505, 0.7586], ["O", 0.7449, 0.2028, 0.3587], ["Al", 0.1165, 0.5168, 0.6119], ["La", 0.4273, 0.047, 0.9272], ["La", 0.9326, 0.6972, 0.7835], ["O", 0.3713, 0.6367, 0.3537], ["O", 0.2958, 0.1018, 0.1791], ["O", 0.5194, 0.515, 0.52], ["O", 0.9119, 0.7454, 0.5865], ["O", 0.8676, 0.8198, 0.1684], ["La", 0.9116, 0.4674, 0.4267], ["O", 0.0825, 0.8509, 0.4562], ["La", 0.9362, 0.9692, 0.5711], ["O", 0.8318, 0.5106, 0.785], ["Al", 0.8219, 0.7923, 0.3152], ["O", 0.9139, 0.2172, 0.1523], ["Al", 0.3782, 0.0394, 0.2947], ["La", 0.6473, 0.4724, 0.6732], ["La", 0.6712, 0.8113, 0.0839], ["La", 0.9804, 0.6614, 0.1128], ["O", 0.796, 0.6341, 0.9979], ["Al", 0.1501, 0.9522, 0.3696], ["O", 0.1111, 0.6107, 0.7295], ["O", 0.7409, 0.0047, 0.6974], ["La", 0.7404, 0.1635, 0.0095], ["La", 0.9212, 0.0213, 0.2079], ["Al", 0.7632, 0.2277, 0.5073], ["La", 0.6336, 0.0101, 0.3407], ["O", 0.6487, 0.2689, 0.1431], ["O", 0.1784, 0.6034, 0.1715], ["O", 0.6299, 0.1691, 0.5579], ["O", 0.5418, 0.1963, 0.9663], ["O", 0.5593, 0.6426, 0.7392], ["O", 0.9461, 0.905, 0.7795], ["O", 0.4809, 0.1434, 0.3347], ["O", 0.3152, 0.1971, 0.612], ["O", 0.0578, 0.6792, 0.9378], ["O", 0.805, 0.4216, 0.2471], ["O", 0.8375, 0.3743, 0.9878], ["La", 0.907, 0.3063, 0.7552], ["Al", 0.552, 0.321, 0.8709], ["O", 0.0234, 0.4398, 0.1318], ["O", 0.4891, 0.3498, 0.7305], ["La", 0.4724, 0.5862, 0.927], ["O", 0.278, 0.158, 0.8951], ["O", 0.4474, 0.8258, 0.6047], ["O", 0.0564, 0.3554, 0.37], ["O", 0.6815, 0.2371, 0.7951], ["La", 0.5607, 0.591, 0.3274], ["La", 0.322, 0.9924, 0.6193], ["O", 0.5103, 0.0417, 0.7399], ["O", 0.9183, 0.6803, 0.3513], ["O", 0.8903, 0.1791, 0.5749], ["O", 0.8347, 0.9284, 0.383], ["O", 0.0902, 0.5967, 0.4818], ["O", 0.2947, 0.9113, 0.0325], ["O", 0.4735, 0.8261, 0.902], ["O", 0.5115, 0.6629, 0.1277], ["O", 0.6763, 0.7629, 0.2983], ["O", 0.0806, 0.057, 0.0689], ["Al", 0.0074, 0.7228, 0.4716], ["La", 0.1034, 0.063, 0.8433], ["O", 0.2841, 0.2959, 0.3817], ["O", 0.3249, 0.5638, 0.7883], ["O", 0.7154, 0.0088, 0.161], ["O", 0.2576, 0.3796, 0.1603], ["Al", 0.1877, 0.6048, 0.8691], ["O", 0.1159, 0.0419, 0.6264], ["Al", 0.1671, 0.4746, 0.086], ["Al", 0.3185, 0.8243, 0.9092], ["La", 0.1267, 0.233, 0.5399], ["Al", 0.6914, 0.3199, 0.2754], ["O", 0.43, 0.3859, 0.9585], ["O", 0.6342, 0.4532, 0.8945], ["O", 0.2639, 0.9124, 0.8008], ["O", 0.7266, 0.9258, 0.9198], ["Al", 0.8276, 0.9864, 0.8241], ["O", 0.2849, 0.6895, 0.9629], ["O", 0.8927, 0.1172, 0.8682], ["La", 0.2304, 0.4862, 0.3552], ["La", 0.4476, 0.2917, 0.4963], ["O", 0.7613, 0.379, 0.5291]]}, "structure_after_r2scan": {"lattice_angstrom": [[11.745, -0.179, 0.048], [-0.179, 11.56, 0.06], [0.048, 0.06, 11.557]], "sites_fractional": [["La", 0.124, 0.2333, 0.2251], ["La", 0.2823, 0.3462, 0.8027], ["O", 0.2427, 0.4591, 0.5759], ["Al", 0.6347, 0.1303, 0.7113], ["Al", 0.7764, 0.497, 0.9329], ["O", 0.0633, 0.0721, 0.3487], ["La", 0.585, 0.8482, 0.7334], ["Al", 0.2103, 0.9918, 0.1209], ["O", 0.1732, 0.473, 0.9383], ["O", 0.5607, 0.388, 0.2924], ["La", 0.3415, 0.7539, 0.1829], ["O", 0.0079, 0.4129, 0.6048], ["La", 0.3912, 0.629, 0.6043], ["Al", 0.8973, 0.3632, 0.1294], ["O", 0.4613, 0.9294, 0.2455], ["O", 0.2832, 0.9888, 0.4135], ["O", 0.1676, 0.8883, 0.2271], ["La", 0.4391, 0.2878, 0.1528], ["O", 0.0892, 0.2514, 0.7622], ["O", 0.7468, 0.2128, 0.3721], ["Al", 0.1127, 0.5227, 0.6116], ["La", 0.4215, 0.0565, 0.9257], ["La", 0.9273, 0.7064, 0.7878], ["O", 0.3759, 0.6363, 0.3527], ["O", 0.2992, 0.1028, 0.1864], ["O", 0.5256, 0.5091, 0.5165], ["O", 0.9077, 0.746, 0.5899], ["O", 0.8775, 0.8138, 0.1663], ["La", 0.9138, 0.46, 0.4215], ["O", 0.073, 0.85, 0.4534], ["La", 0.9379, 0.9736, 0.5604], ["O", 0.8298, 0.5112, 0.789], ["Al", 0.8209, 0.7902, 0.3112], ["O", 0.9167, 0.2149, 0.1509], ["Al", 0.3775, 0.0382, 0.3045], ["La", 0.6467, 0.473, 0.6778], ["La", 0.6888, 0.7897, 0.0688], ["La", 0.9909, 0.6621, 0.1143], ["O", 0.8083, 0.6244, 0.0092], ["Al", 0.1472, 0.9481, 0.3662], ["O", 0.1056, 0.6126, 0.7303], ["O", 0.7334, 0.014, 0.7102], ["La", 0.7394, 0.1747, 0.0059], ["La", 0.9279, 0.0134, 0.1888], ["Al", 0.7628, 0.2335, 0.519], ["La", 0.6386, 0.0316, 0.2992], ["O", 0.6378, 0.211, 0.1757], ["O", 0.185, 0.604, 0.1728], ["O", 0.6279, 0.1891, 0.5728], ["O", 0.5379, 0.2071, 0.9768], ["O", 0.5577, 0.6442, 0.7349], ["O", 0.9531, 0.9166, 0.762], ["O", 0.4771, 0.1402, 0.3541], ["O", 0.315, 0.2033, 0.6164], ["O", 0.0607, 0.6875, 0.9358], ["O", 0.8024, 0.4122, 0.2385], ["O", 0.836, 0.3704, 0.9908], ["La", 0.9067, 0.3126, 0.7511], ["Al", 0.5462, 0.3304, 0.8814], ["O", 0.0252, 0.4427, 0.1335], ["O", 0.4862, 0.3583, 0.7419], ["La", 0.4652, 0.5896, 0.9229], ["O", 0.275, 0.164, 0.896], ["O", 0.4334, 0.8266, 0.6097], ["O", 0.0595, 0.3521, 0.3702], ["O", 0.6799, 0.2462, 0.8042], ["La", 0.5616, 0.5892, 0.3198], ["La", 0.3186, 0.9945, 0.6211], ["O", 0.5077, 0.0482, 0.7432], ["O", 0.9088, 0.6768, 0.3566], ["O", 0.887, 0.1797, 0.5823], ["O", 0.8274, 0.9304, 0.3701], ["O", 0.0832, 0.5979, 0.4798], ["O", 0.3, 0.9145, 0.0345], ["O", 0.4722, 0.8346, 0.9005], ["O", 0.5098, 0.6621, 0.1205], ["O", 0.6811, 0.75, 0.2834], ["O", 0.0906, 0.0548, 0.0672], ["Al", 0.9985, 0.7204, 0.4738], ["La", 0.0989, 0.0639, 0.8421], ["O", 0.29, 0.302, 0.3796], ["O", 0.3192, 0.5685, 0.785], ["O", 0.7271, 0.9934, 0.1199], ["O", 0.2546, 0.3793, 0.1597], ["Al", 0.1841, 0.6103, 0.8665], ["O", 0.1172, 0.0467, 0.6199], ["Al", 0.1692, 0.4763, 0.0871], ["Al", 0.3193, 0.8298, 0.909], ["La", 0.1314, 0.2388, 0.5448], ["Al", 0.6895, 0.3118, 0.2742], ["O", 0.4248, 0.3912, 0.9661], ["O", 0.6331, 0.4589, 0.9074], ["O", 0.2616, 0.921, 0.8059], ["O", 0.753, 0.8517, 0.8812], ["Al", 0.8288, 0.9723, 0.8204], ["O", 0.2847, 0.6932, 0.9596], ["O", 0.8839, 0.096, 0.8899], ["La", 0.2302, 0.4895, 0.3565], ["La", 0.4497, 0.2915, 0.4984], ["O", 0.7739, 0.3845, 0.5456]]}, "run_times": ["r²SCAN and HSE06 on the channel in our DFT code, 2 runs (3 to 12 atoms): 8 to 30 s each on 16 vCPUs (AMD EPYC, Intel Xeon).", "melt, quench and vibrations of the glass with PET-MAD, 6 runs (100 atoms): 806 to 864 s each on 4 vCPUs (Intel Xeon).", "r²SCAN relaxation of the glass in our DFT code, 6 runs (100 atoms): 93 to 363 s each on 16 vCPUs (AMD EPYC, Intel Xeon).", "levels of the glass in our DFT code, once with HSE06 and twice with dielectric-dependent PBE0, 6 runs (100 atoms): 216 to 385 s each on 16 vCPUs (AMD EPYC).", "melt and quench of the film with PET-MAD, 16 runs (122 atoms): 1,519 to 2,433 s each on 4 vCPUs (AMD EPYC).", "relaxation of the sheet on the film with PET-MAD and D3, 16 runs (158 atoms): 473 to 673 s each on 4 vCPUs (AMD EPYC).", "r²SCAN+rVV10 relaxation of the stack in our DFT code, 16 runs (158 atoms): 81 to 330 s each on 16 vCPUs (AMD EPYC, Intel Xeon)."]}